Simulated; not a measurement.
{"formula": "RbBO2", "space_group": "R-3c", "property": "relaxed structure and ground state", "method": {"name": "revPBE+D3", "program": "dft", "in_general": "The crystal is relaxed with density functional theory in a plane-wave PAW code, using revPBE+D3, with spin. That is revPBE, a GGA functional, with the D3(BJ) correction for dispersion forces. DFT starts from a learned potential's guess (PET-MAD or PET-OMat) where that lies near the starting structure, and from the starting structure too where the guess goes far. A few collinear magnetic orders are tried wherever a moment survives, and the relaxation keeps the starting symmetry unless such an order lowers it. All this is at 0 K, for perfectly ordered crystals, without zero-point energy, spin–orbit coupling or a Hubbard U."}, "structure": {"cell": {"a": 13.354, "c": 7.763}, "sites": [["Rb", "18e", 0.4413, 0, 0.25], ["B", "18e", 0.1089, 0, 0.25], ["O", "18e", 0.2083, 0, 0.25], ["O", "18e", 0.8955, 0, 0.25]], "relaxed_in": "revPBE+D3", "starting_structure": "a measured one from the Crystallography Open Database", "before_relaxation": {"space_group": "R-3c", "cell": {"a": 13.157, "c": 7.743}, "sites": [["Rb", "18e", 0.4382, 0, 0.25], ["B", "18e", 0.1092, 0, 0.25], ["O", "18e", 0.2091, 0, 0.25], ["O", "18e", 0.8954, 0, 0.25]]}}, "values": {"volume_Å3_per_atom": 16.65, "density_g_per_cm3": 3.2, "formation_energy_eV_per_atom": -2.246, "band_gap_eV": 4.3, "least_direct_gap_eV": 4.3, "magnetic_order": "none"}, "measured": ["Measured at an unlisted temperature: a = 13.157 Å and c = 7.743 Å (Schmid and Schnick, Acta Crystallographica C, 2004; COD 2014187). The relaxed volume is 3.3% larger. In the measured cell, the relaxed fractional coordinates put every atom within 0.05 Å of its measured place."], "notes_on_the_results": {"notes": ["Relaxed RbBO₂: space group R-3c, 24 atoms in the primitive cell, 16.65 Å³ per atom, 3.20 g/cm³", "Neighbours: Rb has 7 O at 2.91 to 3.11 Å. B has 3 O (1 at 1.33 and 2 at 1.43 Å). O1 has 1 B at 1.33 Å and 5 Rb (2 at 2.91, 2 at 3.03 and 1 at 3.11 Å). O2 has 2 B at 1.43 Å (124° apart) and 2 Rb at 2.95 Å. The shortest Rb–B distance is 3.27 Å and Rb–Rb 3.60 Å.", "Formation energy: −2.246 eV per atom, from bcc Rb (space group Im-3m), α-rhombohedral B (space group R-3m) and O₂ molecules.", "Magnetism: no moments survive from a start with parallel spins.", "Band gap (revPBE+D3): 4.30 eV, direct, at Γ."]}, "run_times": {"this_calculation": ["The learned potential PET-MAD, first guess at the structure, which DFT may not use (24 atoms): 9 s on 4 vCPUs (AMD EPYC).", "revPBE+D3 single point, 2 runs (24 atoms): 8 s (3×3×3 k-mesh, spin-polarised) and 9 s (5×5×5 k-mesh) on 4 vCPUs (AMD EPYC).", "revPBE+D3 relaxation (24 atoms, 3×3×3 k-mesh, 7 steps): 8 s on 4 vCPUs (AMD EPYC).", "revPBE+D3 single point with band energies (24 atoms, 3×3×3 k-mesh, bands at 42 k-points): 11 s on 16 vCPUs (AMD EPYC).", "revPBE+D3 single point with band energies (24 atoms, 3×3×3 k-mesh, bands at 3 k-points): 4 s on 4 vCPUs (AMD EPYC).", "s-dftd3, D3 dispersion energies at several volumes (24 atoms): 1 s on 4 vCPUs (Intel Xeon).", "Together these used 5.5 vCPU-minutes."]}}